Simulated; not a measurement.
{"formula": "ZrNiSiP", "space_group": "P4/nmm", "property": "magnetic moments under pressure", "method": {"name": "r²SCAN, from cells of slightly less and more volume with the shape and atoms relaxed, at 0 K", "program": "dft", "known_error": "In our tests of r²SCAN on three strongly magnetic metals, the net moment's fall with pressure was within 12% of the measured one in two of them, but three times too small in YFe₂, and in 29 crystals whose d ln m/d ln V was 1 or more, another meta-GGA found no magnetic order in half, and typically differed by a factor of two in the rest."}, "caution": "Some of these results are doubtful; see the notes after them.", "structure": {"origin_choice": 2, "cell": {"a": 3.577, "c": 9.2}, "sites": [["Zr", "2c", 0.25, 0.25, 0.2628], ["Ni", "2a", 0.75, 0.25, 0], ["Si", "2b", 0.75, 0.25, 0.5], ["P", "2c", 0.25, 0.25, 0.8474]], "relaxed_in": "r²SCAN", "starting_structure": "a calculated one from the Alexandria database"}, "values": {"log_moment_slope_with_log_volume": -0.78, "hydrostatic_bulk_modulus_GPa": 159}, "ground_state": {"method": "r²SCAN", "program": "dft", "energy_above_hull_meV_per_atom": 103, "magnetic_order": "ferromagnetic", "kind_of_order_is_decided_in_this_method": false}, "notes_on_the_results": {"notes": ["With 2% less and more volume (steps of 0.02 in ln V), and the shape and atoms relaxed, in the same magnetic order, the pressure changes by +3.31 and −3.04 GPa, which is a bulk modulus of 159 GPa. Each 1% of volume changes a by 0.32% and c by 0.37%.", "The integral of the spin density's size, which is 0.10 μB per atom, changes by +1.24% when squeezed and by −1.86% when stretched, so d ln m/d ln V is −0.78. The net moment changes by +0.003 and −0.006 μB per formula unit.", "Its elastic constants didn't settle whether the structure is mechanically stable, and these results are for it with its symmetry kept.", "The remaining notes are on the crystal's structure and ground state.", "The magnetic order is undecided, since the lowest states are too close to rank with confidence. DFT often gives a metal weak moments that the real one lacks, so this one's may not be real."]}, "run_times": {"this_property": ["r²SCAN relaxation in a fixed cell, 5 runs (8 atoms, 726 k-points, spin-polarised): from 6 s (1 step) to 25 s (3 steps) on 16 vCPUs, summing to 63 s."]}}